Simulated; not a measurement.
{"formula": "RbSmO2", "space_group": "R-3m", "property": "point defect", "of": {"defect": "Mg on Sm's site"}, "method": {"name": "r²SCAN supercell at one k-point, searched from several starting structures in PBEsol, relaxed in VASP, given its energies by single points in our DFT code, corrected for its size, and set against HSE06's band edges", "program": "VASP 6.6.1 for the supercells' structures, with our DFT code for their energies, our DFT code for the band edges and the permittivity, and pydefect 0.10.1 for the correction", "known_error": "Twenty-four acceptors' levels were 0.26 eV from measured ones on average, and mostly too deep, and localised holes were up to 0.8 eV too deep; formation energies were 0.5 eV off for Schottky and Frenkel pairs, nearly all in halides, and a like calculation of neutral oxygen vacancies was 0.8 eV off. All those tests but the oxygen vacancies' had VASP's energies for the supercells, and not our DFT code's. The cells weren't relaxed again in our DFT code, which would usually change the energies only slightly. A capture's relaxation and emission peak are more sensitive to that."}, "notes": ["Charges from +3 to −1 were calculated, in a supercell of 48 atoms whose images lie 9.9 Å apart. There, at one mean-value k-point, away from Γ, VASP relaxed 14 defect structures with PBEsol, and then, with r²SCAN, the best at each charge that the defect held. A relaxation stops, often at its first step in the second functional, once it is predicted to gain under 4 meV more in the first or 8 meV in the second, and that gain is counted. One that runs out of steps may have up to 50 meV left. The size correction (after Kumagai and Oba) uses a static permittivity of 10.3 to 19.0 by axis.", "Aligned by the mean electrostatic potential, HSE06's valence-band top lies 0.72 eV below r²SCAN's, and its conduction-band bottom 0.28 eV above r²SCAN's, whose gap is 3.93 eV with the supercell's settings. The 4f electrons of Sm are held in the core, so any band edge, level or trapping that they would bring is left out. Unless it is said below, a deep level stays put while those edges move, so its depth changes by that edge's shift.", "The remaining notes are on the crystal's structure and ground state.", "Sm is calculated as trivalent, with its 4f electrons held in the core, so their moment and levels are left out. Its PAW file is pslibrary's, regenerated with an added f projector that was set by agreement with VASP.", "Sm's empty 4f level may really lie below the conduction band, and narrow the gap.", "The gap in r²SCAN is usually too narrow, unless a real 4f level lies inside it."], "caution": "Some of these results are doubtful; see the notes after them.", "structure": {"cell": {"a": 3.582, "c": 19.619}, "sites": [["Rb", "3a", 0, 0, 0], ["Sm", "3b", 0, 0, 0.5], ["O", "6c", 0, 0, 0.2267]], "relaxed_in": "r²SCAN", "starting_structure": "a measured one from the Crystallography Open Database"}, "values": {"host_band_gap_eV": 4.93, "stable_charges": null, "transition_levels": [{"charges": "+2/0", "above_valence_band_eV": null, "below_conduction_band_eV": null}, {"charges": "0/-1", "above_valence_band_eV": null, "below_conduction_band_eV": null}], "formation_energy_with_fermi_level_at_valence_band_top_eV": {"+2": null, "+1": null, "0": 2.04, "-1": 3.3}, "formation_energy_with_fermi_level_in_mid_gap_eV": 0.83, "growth_for_these_energies": {"favours_the_defect": "most", "chemical_potentials_from_elements_at_0_K_eV": {"Mg": -4.59, "Sm": -7.84}, "in_equilibrium_with": ["solid MgO from the Materials Project", "solid Rb₂O₂ from the Materials Project"]}, "unpaired_electrons_outside_4f_shells": {"+2": null, "0": 1, "-1": 0}, "capture_of_a_carrier": {"charge_before": 0, "captures": "electron", "zero_phonon_line_eV": 3.67, "relaxation_energy_eV": 1.08, "mean_phonon_energy_meV": 38, "huang_rhys_factor": 28.9, "classical_barrier_to_nonradiative_capture_eV": 1.55, "emission_peak_if_radiative_eV": 2.59, "emission_width_at_300_K_eV": 0.6}}, "ground_state": {"method": "r²SCAN", "program": "our DFT code", "energy_above_hull_meV_per_atom": 0, "magnetic_order_without_4f_moments": "none"}, "notes_on_the_results": {"notes": ["The formation energies and levels are from single points in our DFT code with r²SCAN, at the same k-point, on the structures that VASP relaxed: the perfect cell's and the defect's at charges of +3, +2, +1, 0 and −1, and also as the trapped hole distorts it. The elements' energies are our DFT code's too, as the chemical potentials are. The structures, the spins, the orbitals that decide which states count and the relaxation that follows a capture are VASP's. So are r²SCAN's own gap and band edges above, and the energy by which the perfect crystal traps a carrier, which therefore compares only roughly with the energies here. Our DFT code holds the 4f electrons of Sm in the core too, with an f projector that was set by agreement with VASP.", "The level (+2/0) isn't settled, since if the localised hole comes out too deep, it comes out too near the valence band. At the level (0/−1) the hole is localised on a single O (one with 1 Mg, 3 Rb and 2 Sm neighbours). Its energy is taken from the orbital that it empties, in the distorted cell with that orbital filled, since r²SCAN would spread it out, and moves with the valence-band top from r²SCAN to HSE06.", "At a charge of −1, it has 6 O at 2.29 to 2.37 Å, where Sm had 6 O at 2.38 Å. At a charge of +2, with one unpaired electron and 74% of the atoms' spin on two O, it has 4 O at 1.98 to 2.02 Å, where Sm had 6 O at 2.38 Å (of which 2 O are now 2.82 to 2.92 Å away), and lies 0.6 Å off the site, and one O atom has moved 1.9 Å off its site, and two O have formed a bond of 1.46 Å. At a charge of 0 the defect has the localised hole. 75% of its orbital is on one O, with 7% on one Rb nearby. The O's 2 bonds to Sm, of 2.34 Å, lengthen by 0.14 Å, its bond to Mg, of 2.35 Å, lengthens by 0.65 Å, and its 3 bonds to Rb, of 2.89 to 2.98 Å, shorten by between 0.00 and 0.28 Å. The O moves 0.39 Å relative to those neighbours.", "At a charge of +1 it or the atoms near it can rearrange, but the best such structure that was found didn't come out stable: it has 5 O at 2.04 to 2.39 Å, where Sm had 6 O at 2.38 Å (of which 1 O is now 2.62 Å away), and lies 0.4 Å off the site, and 2 O atoms have moved 0.8 Å towards the defect's site, and two O have formed a bond of 1.56 Å.", "At a charge of 0 the defect can capture an electron from the conduction-band bottom, which frees 3.67 eV. The atoms then move, by 3.6 amu^½ Å in mass-weighted distance, and give 1.08 eV to phonons, so the emission peaks at 2.59 eV. Of that relaxation, 0.44 eV is the correction for the cell's size, mostly for the ions' polarisation beyond it. The motion and its forces are only those within the cell. By the forces that set off that motion, the phonons' mean energy is 38 meV, and so the Huang–Rhys factor is 29. That makes the band 0.48 eV wide at half its height in the cold, and 0.60 eV at 300 K. The two states' parabolas cross 1.5 eV up, which is the classical barrier to capture without light. Any error in HSE06's gap passes into these energies. Stiff modes rule the phonons' mean energy, so the Huang–Rhys factor is a lower bound. In our tests in GaN, this method's emission peaks were 0.15 to 0.9 eV too low.", "By this method a hole also traps itself in the perfect crystal, by 0.49 eV, so no more than the rest of its depth binds it to the defect.", "O₂ is taken as no richer than at 1000 K and 1 bar, and all else is at 0 K. With the Fermi level less than 1.63 eV below the conduction-band bottom its energy is below zero, so it would form until it had pushed the Fermi level back.", "Only the nearest neighbours are listed, so longer bonds may be left out. HSE06 often makes so wide a gap too narrow, by a few tenths of an eV or, in the widest, by over 2 eV, so levels may lie further from one edge or both than is given, and one just inside the true gap may be missed. The edges' error also passes into the formation energies of charged states, and of those with a shallow or localised carrier.", "Another form of this crystal is 1 meV per atom lower, so this one may be unstable to a distortion that this supercell can't hold.", "With two or more holes, this defect may have a lower structure than the search found, since two O atoms can then bond, and not every pair was tried. So the values that this is likeliest to change aren't given, and the others are for the structures that were found."]}, "run_times": {"this_property": ["Our DFT code, r²SCAN single point (4 atoms, 196 k-points): 5 s on 4 vCPUs (Intel Xeon).", "Our DFT code, HSE06 single point with band energies (4 atoms, 81 k-points, bands at 3 k-points): 22 s on 16 vCPUs (Intel Xeon).", "Our DFT code, r²SCAN single point with band energies (4 atoms, 256 k-points, bands at 4 k-points): 4 s on 4 vCPUs (Intel Xeon).", "Our DFT code, r²SCAN DFPT Γ-point phonons, permittivity and Born charges with their ground state (4 atoms, 196 k-points, 256-point k-mesh for the field's response in a reduced basis, 672-point k-mesh for the sum of the electric susceptibility): 3.6 min on 4 vCPUs (Intel Xeon).", "pydefect, finite-size charge corrections, 23 runs: 2 to 3 s each on 4 vCPUs, summing to 47 s.", "Our DFT code, r²SCAN single point, 7 runs (48 atoms, 1 k-point): from 10 s (charged cell) to 24 s (spin-polarised) on 16 vCPUs (Intel Xeon), summing to 1.7 min.", "Our DFT code, r²SCAN single point with band energies (4 atoms, 256 k-points, bands at 22 k-points): 7 s on 16 vCPUs (Intel Xeon).", "Its runs, timed or not, include those on the perfect crystal, and any on an element, but not those behind its hull of competing phases."]}}